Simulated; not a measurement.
{"formula": "Gd3AlO6", "space_group": "Cmc2_1", "property": "surface energy and band edges", "of": {"face": "(1 1 0)", "termination": "O, with Gd at 0.28 Å, O at 0.44 Å and Al at 1.03 Å beneath it as cut"}, "method": {"name": "r²SCAN on a slab, with HSE06 for the band edges that are marked so", "program": "dft", "known_error": "Magnets with a gap are untested, and on ten faces of other crystals ionisation energies were on average 0.8 eV too low in r²SCAN and 0.4 eV off in HSE06, and up to 1.7 and 1.1 too low."}, "notes": ["The slab was started in the crystal's magnetic order, and no other was tried at the face.", "The band edges are the crystal's own, and leave out the face's states in the gap.", "The moments are sizes, for each element's outermost atoms, however deep those lie. Each is within a sphere whose radius is about 0.4 of its atom's shortest bond, so a change in that bond at the face changes the value by that alone.", "The cut breaks 20.5 Gd–O (2.40 to 2.63 Å) bonds per nm², for the two new faces together.", "The slab's atoms weren't shaken in DFT, so any distortion that orders the orbitals at the face may have been missed. In our tests with a U on six faces whose ions have a choice of orbitals, shaking lowered two surface energies, by 12 and 23%.", "The slab is bare and stoichiometric. A learned potential (PET-OMat, with Tb for Gd) chose its cut and starting positions, from which r²SCAN relaxed it, with its middle held. A reconstruction may have been missed.", "The remaining notes are on the crystal's structure and ground state.", "The gap in r²SCAN is typically 20 to 30% too narrow, by our tests.", "r²SCAN can choose the wrong magnetic order, or give one to a crystal that really has none."], "caution": "Some of these results are doubtful; see the notes after them.", "values": {"surface_energy_J_per_m2": 1.07, "ionisation_energy_eV": 5.28, "electron_affinity_eV": 0.84, "ionisation_energy_hse06_eV": 5.97, "electron_affinity_hse06_eV": 0.16, "gap_at_face_eV": 3.62, "filled_surface_states_above_valence_top_eV": 0.18, "empty_surface_states_below_conduction_bottom_eV": 0.64, "tensile_surface_stress_averaged_over_directions_N_per_m": 0.2, "outer_atoms_move_out_from_slab_middle_A": {"O": -0.25}, "moment_within_spheres_of_topmost_atoms_μB": {"Gd": 6.77}, "their_moment_within_spheres_in_the_crystal_μB": {"Gd": 6.83}}, "structure": {"cell": {"a": 8.952, "b": 11.218, "c": 5.43}, "sites": [["Gd", "4a", 0, 0.1042, 0], ["Gd", "8b", 0.1923, 0.3938, 0.0432], ["Al", "4a", 0, 0.3062, 0.5801], ["O", "4a", 0, 0.2862, 0.2572], ["O", "4a", 0, 0.454, 0.7], ["O", "8b", 0.1518, 0.2393, 0.7399], ["O", "8b", 0.16, 0.0143, 0.2737]], "relaxed_in": "r²SCAN", "starting_structure": "a calculated one from the Open Quantum Materials Database", "slab": {"atoms": 60, "thickness_A": 21.0, "surface_cell": {"a": 5.43, "b": 7.18, "gamma": 90.0}}}, "ground_state": {"method": "r²SCAN", "program": "dft", "energy_above_hull_meV_per_atom": 12, "magnetic_order": "ferrimagnetic", "kind_of_order_is_decided_in_this_method": false}, "notes_on_the_results": {"notes": ["The lowest of the face's empty states lies only 1.48 eV under the vacuum level, and so may reach well outside the face.", "The remaining notes are on the crystal's structure and ground state.", "The magnetic order is undecided, since the lowest states are too close to rank with confidence.", "The gap depends on the order: in r²SCAN and on the same k-points, another state, with opposed spins and no net moment, has a gap that is 0.08 eV wider."]}, "run_times": {"this_property": ["The learned potential PET-OMat, first guess at the structure, which DFT may not use (20 atoms): 14 s on 4 vCPUs (Intel Xeon).", "The learned potential PET-OMat, screening and relaxations of candidate slabs, 5 runs: from 71 s (at most 96 atoms, 1 face) to 8.1 min (at most 96 atoms, 11 faces) on 16 vCPUs, summing to 23 min.", "r²SCAN relaxation in a fixed cell (40 atoms, 9 k-points, spin-polarised, cell with vacuum, 7 steps): 5 s on one H100 GPU.", "r²SCAN single point, 2 runs (spin-polarised): 54 s (20 atoms, 48 k-points) and 92 s (40 atoms, 12 k-points, cell with vacuum) on 4 vCPUs.", "r²SCAN relaxation in a fixed cell, 2 runs (spin-polarised, cell with vacuum): 70 s (60 atoms, 9 k-points, 6 steps) and 3.8 min (80 atoms, 4 k-points, 11 steps) on 16 vCPUs (AMD EPYC).", "r²SCAN single point, 7 runs (spin-polarised): from 20 s (40 atoms, 6 k-points, cell with vacuum) to 7.8 min (120 atoms, 6 k-points, cell with vacuum) on 16 vCPUs (AMD EPYC), summing to 19 min.", "r²SCAN single point, 2 runs (20 atoms, 54 k-points, spin-polarised): 48 to 68 s each on 4 vCPUs (AMD EPYC).", "r²SCAN single point (120 atoms, 40 k-points, spin-polarised, cell with vacuum): 31 min on 32 vCPUs (Intel Xeon).", "r²SCAN single point with band energies (60 atoms, 12 k-points, bands at 22 k-points, spin-polarised, cell with vacuum): 2.5 min on 16 vCPUs (AMD EPYC).", "r²SCAN single point with band energies (20 atoms, 36 k-points, bands at 1 k-point, spin-polarised): 28 s on 4 vCPUs (AMD EPYC).", "HSE06 single point with band energies (20 atoms, 36 k-points, bands at 1 k-point, spin-polarised): 60 s on 16 vCPUs (AMD EPYC).", "HSE06 single point (40 atoms, 6 k-points, spin-polarised, cell with vacuum): 2.0 min on 16 vCPUs (AMD EPYC).", "Together these used 31 vCPU-hours and 5 s of an H100.", "These runs were for 4 cuts of its faces together."]}}